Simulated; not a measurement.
{"formula": "Sb3Se4", "space_group": "C2/m", "property": "orbital make-up of the electronic states", "method": {"name": "r²SCAN+rVV10, with Löwdin's projections of the states", "program": "our DFT code", "known_error": "In our tests on 61 crystals, our DFT code and VASP agreed within 0.05 eV on a centre and 1 point on a share nine times in ten, but another choice of orbitals often changes a share by 10 to 60% of itself, and typically moves a centre by 0.1 eV, or by 0.3 for an early metal's d and 0.7 for a metal's p."}, "notes": ["Our DFT code projects the states on free atoms' orbitals, made orthogonal by Löwdin's method, and our own script averages over energy, so counts and shares are approximate.", "A shell's centre is the mean energy of the middle 80% of its filled states, over all its element's atoms, and its marks are the means around their 10% and 90% points. Its count includes its share of the bonds, so a formally empty shell has one too.", "Energies are from the Fermi level, and states are counted down to −17 eV. A shell may have gaps between its marks, so its centre is a mean and needn't be a level. Weight in a distant band can pull a mark far out, and the centre too.", "Densities of states are of both spins, and are converged to about 5%, except beside narrow peaks and in dips. Those at the Fermi level are averaged over about 0.1 eV, so beside a steep edge they take in its tail.", "The rest of the states lies in shells that aren't named, such as most elements' outer s, or in no orbital, as between the atoms.", "These states are calculated without spin–orbit coupling, which would split Sb 5p and Se 4p."], "caution": "The crystal's structure or ground state is in some doubt; see the notes after the results.", "values": {"filled_shells": {"Sb 5s": {"electrons_per_atom": 1.9, "centre_eV": -9.16, "lower_mark_eV": -12.8, "upper_mark_eV": -2.3}, "Sb 5p": {"electrons_per_atom": 2.6, "centre_eV": null, "lower_mark_eV": null, "upper_mark_eV": -1.3}, "Se 4p": {"electrons_per_atom": 4.4, "centre_eV": -3.63, "lower_mark_eV": -7.0, "upper_mark_eV": -1.6}}, "states_at_the_fermi_level_per_eV_per_atom": 0.27, "mean_states_per_eV_per_atom_in_ranges_from_the_fermi_level": {"−1.5 to 0 eV": 0.27, "−0.3 to 0 eV": 0.2, "0 to 0.3 eV": 0.35, "0 to 1.5 eV": 0.49}, "shares_at_the_fermi_level_percent": {"Sb 5p": 68, "Se 4p": 21, "Sb 5s": 2, "the rest": 9}, "states_at_the_fermi_level_per_eV_per_atom_of_its_element": {"Sb 5s": 0.013, "Sb 5p": 0.43, "Se 4p": 0.099}}, "structure": {"cell": {"a": 15.814, "b": 3.925, "c": 7.082, "beta": 112.61}, "sites": [["Sb", "2a", 0, 0, 0], ["Sb", "4i", 0.2578, 0, 0.2672], ["Se", "4i", 0.1356, 0, 0.4671], ["Se", "4i", 0.3779, 0, 0.0343]], "relaxed_in": "r²SCAN+rVV10", "starting_structure": "a calculated one from the Alexandria database"}, "ground_state": {"method": "r²SCAN+rVV10", "program": "our DFT code", "energy_above_hull_meV_per_atom": 137, "magnetic_order": "none"}, "notes_on_the_results": {"notes": ["Part of Sb 5p lies far down, among the s bands, which pull its lower mark down to −11.3 eV, and can pull its centre too, which comes out at −4.65 eV, so neither is given as a value.", "Within 1.5 eV of the Fermi level the density of states, per eV and atom and averaged over about 0.1 eV, is highest (0.77) at the upper end of that range. Within 1.5 eV of the Fermi level it is lowest (0.17) at −0.30 eV.", "The remaining notes are on the crystal's structure and ground state.", "Another structure of this formula, one built by analogy with a form of Bi₃Se₄, in space group R-3m, whose strongest bonds, judged by their lengths, form layers, lies 33 meV per atom below the crystal."]}, "run_times": {"this_property": ["Our DFT code, r²SCAN+rVV10 single point with density of states (7 atoms, 486 k-points, 2,890-point k-mesh for the density of states): 48 s on 16 vCPUs (AMD EPYC)."]}}